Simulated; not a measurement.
{"formula": "Cr2Te2BrCl", "space_group": "Pmm2", "property": "electric field gradients and quadrupole couplings", "method": {"name": "r²SCAN+rVV10", "program": "dft", "known_error": "In our tests on 74 crystals, none a known magnet or with a U, 83 quadrupole couplings lay typically 10% from the measured ones, but small ones can be far off, and in four salts with nearly degenerate d orbitals Fe's Mössbauer splittings were mostly 1.6 to 3 times too large."}, "notes": ["The gradients are for atoms at rest. Vzz is the tensor's principal value of largest size. A coupling is the size of eQVzz/h, for the isotope's tabulated quadrupole moment Q (Stone, IAEA, INDC(NDS)-0833, 2021). A site's number counts its element's sites in the structure's order.", "Spin–orbit coupling is left out, which can move the gradients at and beside Te. In our tests it moved some heavy elements' by next to nothing, and Bi's in Bi₂Se₃ by over half.", "The gradients are those of the magnetic state, whose order, uneven filling of the orbitals or slight distortion can give a site a gradient or an asymmetry that the structure's symmetry forbids. Where it makes a site's atoms differ, the largest is given. An NQR line leaves out the hyperfine field of that order, which would split it.", "The remaining notes are on the crystal's structure and ground state.", "Without a U, r²SCAN+rVV10 can turn an insulating oxide or halide with moments into a metal.", "r²SCAN+rVV10 can give a metal moments that are too large, or that the real one lacks, and can choose the wrong order.", "r²SCAN's large moments on Cr made several metals' volumes over 5% too large in our tests."], "caution": "The crystal's structure or ground state is in some doubt; see the notes after the results.", "structure": {"cell": {"a": 3.685, "b": 5.474, "c": 7.568}, "sites": [["Cr", "1a", 0, 0, 0], ["Cr", "1d", 0.5, 0.5, 0.317], ["Te", "1b", 0, 0.5, 0.0554], ["Te", "1c", 0.5, 0, 0.2635], ["Br", "1b", 0, 0.5, 0.5447], ["Cl", "1c", 0.5, 0, 0.7955]], "relaxed_in": "r²SCAN+rVV10", "starting_structure": "a calculated one, made by putting other elements into a structure from the Materials Project or the Crystallography Open Database and relaxing it with the learned potential PET-OMat"}, "values": {"sites": {"Cr1": {"Vzz_1e21_V_per_m2": 3.38, "asymmetry": 0.56, "isotope": "53Cr", "quadrupole_coupling_size_MHz": 12.2, "highest_NQR_line_MHz": 6.44}, "Cr2": {"Vzz_1e21_V_per_m2": 3.37, "asymmetry": 0.41, "isotope": "53Cr", "quadrupole_coupling_size_MHz": 12.2, "highest_NQR_line_MHz": 6.29}, "Te1": {"Vzz_1e21_V_per_m2": -11.0, "asymmetry": 0.0}, "Te2": {"Vzz_1e21_V_per_m2": -11.5, "asymmetry": 0.07}, "Br": {"Vzz_1e21_V_per_m2": -20.1, "asymmetry": 0.15, "isotope": "79Br", "quadrupole_coupling_size_MHz": 150, "highest_NQR_line_MHz": 75.3}, "Cl": {"Vzz_1e21_V_per_m2": -9.04, "asymmetry": 0.6, "Vzz_axis": "along b", "isotope": "35Cl", "quadrupole_coupling_size_MHz": 17.9, "highest_NQR_line_MHz": 9.45}}}, "ground_state": {"method": "r²SCAN+rVV10", "program": "dft", "energy_above_hull_meV_per_atom": 36, "magnetic_order": "ferromagnetic", "kind_of_order_is_decided_in_this_method": false}, "notes_on_the_results": {"notes": ["By Löwdin's projections, Cl's p orbital along the axis of Vzz holds 1.92 electrons, and the two across it 1.78 each on average. These counts move charge from anions to cations, so they compare only between sites with like neighbours, and to about 0.03 electron. In our tests an imbalance of under 0.2 electron followed the gradient poorly.", "At Cr1, Cr2, Te1, Te2 and Br, a coarser mesh of k-points may change the gradient by up to a quarter, or by 0.04 × 10²¹ V/m² where it is small.", "The remaining notes are on the crystal's structure and ground state.", "The crystal's relaxation moved far from the starting structure.", "The magnetic order is undecided, since the lowest states are too close to rank with confidence."]}, "run_times": {"this_property": ["r²SCAN+rVV10 single point with electric field gradients, 2 runs (6 atoms, spin-polarised): 59 s (1,152 k-points) and 2.3 min (2,560 k-points) on 16 vCPUs (Intel Xeon).", "r²SCAN+rVV10 single point (6 atoms, 560 k-points, spin-polarised): 56 s on 16 vCPUs (Intel Xeon).", "Together these used 67 vCPU-minutes."]}}